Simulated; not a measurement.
{"formula": "La4Ag3Au", "space_group": "Pm", "property": "Mössbauer parameters", "of": {"nucleus": "197Au"}, "method": {"name": "r²SCAN", "program": "dft", "known_error": "Those of linear gold(I) were 11 to 38% too small, and those of square-planar gold(III) up to 1.9 mm/s off, most of all where the measured one is near zero."}, "notes": ["Spin–orbit coupling is left out, which can move the gradients at and beside Au. In our tests it moved some heavy elements' by next to nothing, and Bi's in Bi₂Se₃ by over half.", "The line was fitted to shifts from −1.47 to +2.45 mm/s, so one outside that range may be further off."], "structure": {"cell": {"a": 5.964, "b": 4.941, "c": 7.703, "beta": 89.96}, "sites": [["La", "1a", 0, 0, 0], ["La", "1a", 0.2136, 0, 0.5105], ["La", "1b", 0.4825, 0.5, 0.136], ["La", "1b", 0.7199, 0.5, 0.6434], ["Ag", "1a", 0.5011, 0, 0.8601], ["Ag", "1a", 0.7164, 0, 0.3558], ["Ag", "1b", 0.98, 0.5, 0.2838], ["Au", "1b", 0.2181, 0.5, 0.7803]], "relaxed_in": "r²SCAN", "starting_structure": "a calculated one from the Open Quantum Materials Database"}, "values": {"sites": {"Au": {"isomer_shift_mm_per_s": null, "quadrupole_splitting_mm_per_s": -1.74, "Vzz_1e21_V_per_m2": -15.9, "asymmetry": 0.45, "Vzz_axis": "along b"}}}, "ground_state": {"method": "r²SCAN", "program": "dft", "energy_above_hull_meV_per_atom": 0, "magnetic_order": "none"}, "notes_on_the_results": {"notes": ["The parameters are for atoms at rest. Velocities are for the γ ray of 77.3 keV. The splitting has the sign of eQVzz, for the ground level's tabulated quadrupole moment Q of +547 mb (Stone, IAEA, INDC(NDS)-0833, 2021).", "At Au the isomer shift comes out as +6.86 mm/s.", "By Löwdin's projections in the DFT code, Au's d orbitals hold 9.56 electrons, and dxy + dx²−y² − (dxz + dyz)/2 − dz² is 0.00, with z along the axis of Vzz. These counts move charge from anions to cations, so they compare only between sites with like neighbours, and to about 0.03 electron. A positive imbalance makes Vzz more positive, but uneven p orbitals, which aren't counted, often outweigh it.", "The isomer shift is against a source in Pt, from the density at the nucleus by a straight line that is fitted to the measured shifts of 12 sites. It misses those by nearly a fifth of their range, so the shift isn't given as a value."]}, "run_times": {"this_property": ["r²SCAN single point with electric field gradients (8 atoms, 1,680 k-points): 2.2 min on 16 vCPUs (Intel Xeon).", "r²SCAN single point with electric field gradients on a coarser k-mesh as a check (8 atoms, 840 k-points): 3.0 min on 4 vCPUs (Intel Xeon).", "r²SCAN single point (8 atoms, 400 k-points): 26 s on 16 vCPUs (AMD EPYC).", "Together these used 54 vCPU-minutes."]}}